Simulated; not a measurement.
{"formula": "Ca7IrN6", "space_group": "Ibam", "property": "Bader charges", "method": {"name": "r²SCAN, with Bader's analysis of the density", "program": "our DFT code", "known_error": "In our tests on over 100 crystals, our DFT code's and VASP's mean charges of an element differed by 0.01 e in the median, and by about 0.3 e at most, in perchlorates, where our DFT code's match a calculation with all the electrons."}, "notes": ["Sites are numbered by element in the order of the structure's list, and are given only where an element's atoms differ by 0.05 e or more.", "A Bader charge is not an oxidation state: in a salt it's usually smaller, and in an alloy it also counts how the atoms share the space.", "Our own script averages the atoms' charges, and gives any maximum of the density on a bond between two like atoms of a non-metal or metalloid to those atoms.", "The values leave out spin–orbit coupling.", "The remaining notes are on the crystal's structure and ground state.", "With spin–orbit coupling a gap in r²SCAN is usually too narrow, so it needn't be nearer the real one than the gap without.", "The magnetic orders were compared without spin–orbit coupling, which is strong on Ir, and can change which is lowest.", "r²SCAN can choose the wrong magnetic order, or give one to a crystal that really has none."], "caution": "The crystal's structure or ground state is in some doubt; see the notes after the results.", "structure": {"cell": {"a": 6.366, "b": 11.666, "c": 12.074}, "sites": [["Ca", "4a", 0, 0, 0.25], ["Ca", "8j", 0.2238, 0.0461, 0], ["Ca", "16k", 0.127, 0.2799, 0.1307], ["Ir", "4b", 0.5, 0, 0.25], ["N", "8j", 0.1074, 0.8502, 0], ["N", "16k", 0.203, 0.3828, 0.3032]], "relaxed_in": "r²SCAN", "starting_structure": "a calculated one from the Materials Project"}, "values": {"mean_charges_e": {"Ca": 1.4, "Ir": 0.67, "N": -1.74}, "charges_of_unlike_sites_e": {"Ca1": 1.44, "Ca2": 1.38, "Ca3": 1.39, "N1": -2.02, "N2": -1.6}, "mean_basin_volumes_Å3": {"Ca": 13.4, "Ir": 20.5, "N": 18.4}}, "ground_state": {"method": "r²SCAN", "program": "our DFT code", "energy_above_hull_meV_per_atom": 86, "magnetic_order": "antiferromagnetic"}, "notes_on_the_results": {"notes": ["The remaining notes are on the crystal's structure and ground state.", "In its magnetic order, a distortion shifts atoms by up to 0.01 Å, which is averaged out in the structure that is given.", "The ground state's band edges weren't searched for again with spin–orbit coupling, so its gap with that may be too wide.", "Without a U, the gap in r²SCAN of a compound with moments on an open d shell can be several times too narrow."]}, "run_times": {"this_property": ["Our DFT code, r²SCAN single point with Bader charges (56 atoms, 45 k-points, spin-polarised): 65 s on 16 vCPUs (AMD EPYC)."]}}